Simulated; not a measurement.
{"formula": "Ti2IrAl3", "space_group": "P6_3/mmc", "property": "orbital make-up of the electronic states", "method": {"name": "r²SCAN, with Löwdin's projections of the states", "program": "our DFT code", "known_error": "In our tests on 61 crystals, our DFT code and VASP agreed within 0.05 eV on a centre and 1 point on a share nine times in ten, but another choice of orbitals often changes a share by 10 to 60% of itself, and typically moves a centre by 0.1 eV, or by 0.3 for an early metal's d and 0.7 for a metal's p."}, "notes": ["Our DFT code projects the states on free atoms' orbitals, made orthogonal by Löwdin's method, and our own script averages over energy, so counts and shares are approximate.", "A shell's centre is the mean energy of the middle 80% of its filled states, over all its element's atoms, and its marks are the means around their 10% and 90% points. Its count includes its share of the bonds, so a formally empty shell has one too.", "Energies are from the Fermi level, and states are counted down to −12 eV, or −17 for Ti 3d and Al 3p. A shell may have gaps between its marks, so its centre is a mean and needn't be a level. Weight in a distant band can pull a mark far out, and the centre too.", "Densities of states are of both spins, and are converged to about 5%, except beside narrow peaks and in dips. Those at the Fermi level are averaged over about 0.1 eV, so beside a steep edge they take in its tail.", "The rest of the states lies in shells that aren't named, such as most elements' outer s, or in no orbital, as between the atoms. Most metals' empty p shells aren't projected on, so their neighbours' counts and shares take in part of that weight.", "These states are calculated without spin–orbit coupling, which would split Ir 5d.", "The remaining notes are on the crystal's structure and ground state.", "r²SCAN can give a metal moments that are too large, or that the real one lacks, and can choose the wrong order."], "structure": {"cell": {"a": 5.141, "c": 8.12}, "sites": [["Ti", "4f", "1/3", "2/3", 0.0646], ["Ir", "2a", 0, 0, 0], ["Al", "6h", 0.8314, 0.6628, 0.25]], "relaxed_in": "r²SCAN", "starting_structure": "a calculated one, made by putting other elements into a structure from the Materials Project or the Crystallography Open Database and relaxing it with the learned potential PET-OMat"}, "values": {"filled_shells": {"Ti 3d": {"electrons_per_atom": 2.8, "centre_eV": -1.49, "lower_mark_eV": -4.3, "upper_mark_eV": -0.3}, "Ir 5d": {"electrons_per_atom": 8.2, "centre_eV": -3.29, "lower_mark_eV": -5.1, "upper_mark_eV": -1.4}, "Al 3p": {"electrons_per_atom": 2.5, "centre_eV": -3.66, "lower_mark_eV": -7.6, "upper_mark_eV": -0.9}}, "states_at_the_fermi_level_per_eV_per_atom": 0.51, "mean_states_per_eV_per_atom_in_ranges_from_the_fermi_level": {"−1.5 to 0 eV": 0.7, "−0.3 to 0 eV": 0.63, "0 to 0.3 eV": 0.47, "0 to 1.5 eV": 0.64}, "shares_at_the_fermi_level_percent": {"Ti 3d": 61, "Al 3p": 16, "Ir 5d": 14, "the rest": 9}, "states_at_the_fermi_level_per_eV_per_atom_of_its_element": {"Ti 3d": 0.94, "Ir 5d": 0.42, "Al 3p": 0.16}}, "ground_state": {"method": "r²SCAN", "program": "our DFT code", "energy_above_hull_meV_per_atom": 56, "magnetic_order": "ferromagnetic"}, "notes_on_the_results": {"notes": ["Within 1.5 eV of the Fermi level the density of states, per eV and atom and averaged over about 0.1 eV, is highest (0.83) at −0.40 eV. Within 1.5 eV of the Fermi level it is lowest (0.48) at +0.20 eV."]}, "run_times": {"this_property": ["Our DFT code, r²SCAN single point with density of states (12 atoms, 320 k-points, 1,800-point k-mesh for the density of states, spin-polarised): 25 s on 16 vCPUs (AMD EPYC)."]}}